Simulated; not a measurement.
{"formula": "LaFeGe2", "space_group": "Cmmm", "property": "electric field gradients and quadrupole couplings", "method": {"name": "r²SCAN", "program": "dft", "known_error": "In our tests on 74 crystals, none a known magnet or with a U, 83 quadrupole couplings lay typically 10% from the measured ones, but small ones can be far off, and in four salts with nearly degenerate d orbitals Fe's Mössbauer splittings were mostly 1.6 to 3 times too large."}, "notes": ["The gradients are for atoms at rest. Vzz is the tensor's principal value of largest size. A coupling is the size of eQVzz/h, for the isotope's tabulated quadrupole moment Q (Stone, IAEA, INDC(NDS)-0833, 2021). A site's number counts its element's sites in the structure's order.", "The gradients are those of the magnetic state, whose order, uneven filling of the orbitals or slight distortion can give a site a gradient or an asymmetry that the structure's symmetry forbids. Where it makes a site's atoms differ, the largest is given. An NQR line leaves out the hyperfine field of that order, which would split it.", "The remaining notes are on the crystal's structure and ground state.", "r²SCAN puts the magnetic metals Cr, Fe and Co too low in energy beside many of their compounds, so one that has been made can seem unstable, most of all where that element is among its competing phases.", "r²SCAN can give a metal moments that are too large, or that the real one lacks, and can choose the wrong order."], "caution": "Some of these results are doubtful; see the notes after them.", "structure": {"cell": {"a": 4.267, "b": 17.389, "c": 4.369}, "sites": [["La", "4i", 0, 0.3537, 0], ["Fe", "4j", 0, 0.0708, 0.5], ["Ge", "2a", 0, 0, 0], ["Ge", "2c", 0.5, 0, 0.5], ["Ge", "4j", 0, 0.2075, 0.5]], "relaxed_in": "r²SCAN", "starting_structure": "a calculated one from the Alexandria database"}, "values": {"sites": {"La": {"Vzz_1e21_V_per_m2": 3.78, "asymmetry": 0.74, "Vzz_axis": "along b", "isotope": "139La", "quadrupole_coupling_size_MHz": 18.8, "highest_NQR_line_MHz": 3.8}, "Fe": {"Vzz_1e21_V_per_m2": 6.66, "asymmetry": 0.91}, "Ge1": {"Vzz_1e21_V_per_m2": 14.0, "asymmetry": 0.36, "isotope": "73Ge", "quadrupole_coupling_size_MHz": 66.3, "highest_NQR_line_MHz": 10.9}, "Ge2": {"Vzz_1e21_V_per_m2": 18.6, "asymmetry": 0.32, "isotope": "73Ge", "quadrupole_coupling_size_MHz": 88.3, "highest_NQR_line_MHz": 14.6}, "Ge3": {"Vzz_1e21_V_per_m2": 11.4, "asymmetry": 0.14, "isotope": "73Ge", "quadrupole_coupling_size_MHz": 54.0, "highest_NQR_line_MHz": 8.98}}}, "ground_state": {"method": "r²SCAN", "program": "dft", "energy_above_hull_meV_per_atom": 59, "magnetic_order": "antiferromagnetic"}, "notes_on_the_results": {"notes": ["At Fe, Ge1, Ge2 and Ge3, a coarser mesh of k-points may change the gradient by up to a quarter, or by 0.04 × 10²¹ V/m² where it is small.", "Where the asymmetry is near 1, Vzz's sign and axis say little."]}, "run_times": {"this_property": ["r²SCAN single point with electric field gradients, 2 runs (16 atoms, spin-polarised): 2.0 min (288 k-points) and 2.7 min (576 k-points) on 16 vCPUs (Intel Xeon)."]}}